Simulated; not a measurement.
{"film": "amorphous Ga–Zn oxide (Ga:Zn = 2:1)", "defect": "one added H", "series": "Added H atoms in amorphous Ga–Zn oxide (Ga:Zn = 2:1), from site to site", "method": "Plane-wave PAW DFT in our DFT code, at the one k-point (¼, ¼, ¼) and at the film's own fixed lattice. r²SCAN found the structures, with the middle of a smooth cutoff at 330 eV in the searches and then at 540 eV. HSE06, DD-PBE0 and HISS are single points at those structures, at 510 eV. DD-PBE0 has 1/ε∞ = 0.313 of exact exchange, by the film's calculated ε∞, and HISS is a double range-separated hybrid. An even number of electrons was relaxed without spin, and then tested for a lower magnetic state in r²SCAN, but in the hybrids only at saddles with a narrow gap. \"HSE06, relaxed\" is no single point, but has each structure converged again in HSE06. At each charge DFT relaxed starting structures about the site, and for a full shell that stayed there a learned potential proposed more. The lowest form at the site was taken, which needn't be the lowest in the cell. Where hops were searched, it then settled, step by step, into any lower minimum that it reaches with its electrons kept, either over less than 0.2 eV or, if that minimum is no hop away, by a way no higher than its lowest hop. Values are for the settled form unless they say otherwise. H was searched throughout one sphere, of radius 3.5 Å about an O, so its forms lie at different places. At +1 it's a hydroxyl. At −1 it was searched as H⁻ on metal, and separately as a hydroxyl beside two electrons that metals trap within 4.2 Å of the H, and a level takes the lower of those in each method unless it says otherwise. That second search mostly began by drawing two metals together as the O between them made way. It had no learned potential, hops or settling, so how fast its form arises is unknown, and charge 0 wasn't started from it. A hop moves an O or H by over 1.5 Å to another site, or changes what an H is bonded to. It keeps any trapped electrons at every minimum and saddle on its way, and in r²SCAN has a barrier back of at least 0.15 eV. Its barrier is r²SCAN's highest saddle over the start, with no zero-point energy or correction for images. Where it has several, those within 0.1 eV of that one were tested too, and some lower ones, as where its prefactor is large. Its rate adds the waiting time over any of them that lengthens the wait by a quarter or more in some method. An untested one may still be the slowest. A rate is along that one way, and counts no time in any minimum but the start. A hop's end may fall further. A single hop may be undone, so these aren't the activation energies of diffusion. Climbing-image nudged elastic bands (NEBs) ran towards the likeliest neighbouring minima. A saddle was sought at each hump, and any that converged was relaxed down both sides, until saddles, or NEBs with no hump, joined the two ends, or a few rounds had run. The lowest hops found are given, with each sort of end in turn. Rates are from harmonic transition-state theory with quantum modes and no thermal expansion, times Skodje and Truhlar's tunnelling factor for a parabolic barrier. A prefactor is one saddle's rate divided by exp(−barrier/kT), so it includes the zero-point energy, which the barrier leaves out. Every method's rate has r²SCAN's prefactor, in which any other mode within 15 cm⁻¹ of zero counts as 15. The modes are the whole cell's, at the lower cutoff. Structures and charges are r²SCAN's. In, Ga and Zn count as bonded to O within 2.65, 2.35 and 2.5 Å, and to H within 2.45, 2.2 and 2.25. A bond to O is broken or made if it passes that by 0.15 Å on both sides. Coordinates are in Å from the O, the vacant site, the H or the middle of two H.", "film's_making": "The film is modelled by 8 cubic, periodic and stoichiometric cells of 168 atoms, with no surface and no hydrogen of their own. A learned potential cooled each from a melt, at 10 K/ps from 1,900 to 700 K, at no pressure. r²SCAN relaxed the cells to zero pressure, though a cube keeps a shear stress of about 1 GPa, and aged them: it put a vacancy (neutral, and +2) or a proton at each O, or a hydride beside each metal atom, relaxed, undid that and relaxed again, and kept any form that was over 0.04 eV lower with no O–O or metal–metal bond. A wider search can still find lower ones. A sputtered or ALD film isn't made so, and its structure may differ.", "known_errors": "At 34 sites r²SCAN's search was repeated with twice the effort and another seed. Of their 50 lowest barriers, 37 stayed within 0.05 eV. The rest moved by a median of 24%, and three several-fold, mostly as the defect began in another form. At the full cutoff and with opposite finite differences, 12 hops' r²SCAN prefactors moved by 0.08 of a decade (root mean square; 20%), but the harmonic approximation itself wasn't tested. Converged again in cells eight times as large, in r²SCAN at the lower cutoff, 61 barriers moved by 0.10 eV (root mean square; 12% of their mean), and most where the defect rearranges the film widely. Nine more had saddles whose filled level lay over r²SCAN's conduction edge or within 0.3 eV of it, and at least four of those ionised. Even with their electrons kept at the defect, the nine fell by 25% on average (17% in HSE06 at those structures), and two by over 75%. At the same structures, 31 r²SCAN barriers differed in VASP by 0.05 eV (root mean square; 6%). Against the RPA at the same structures, 36 barriers of defects with H were on average 12% lower in r²SCAN, and 7 to 8% in HSE06 and DD-PBE0, while HISS's scattered by 12%. For 24 of bare vacancies, the root mean square difference was 5% in HSE06 and DD-PBE0, 10% in r²SCAN and 14% in HISS. ", "lab_check": "We found no measurement of single hops in a film, or of H⁻'s, so only H⁺'s long-range diffusion was tested. For H⁺ in crystalline In₂O₃, HSE06's diffusivity at 450 °C was 6 times the measured one, within our bar of 30 times, but its activation energy was 44% (0.21 eV) too high, which misses our bar of 25%. In amorphous InGaZnO₄, HSE06's diffusivity (a geometric mean of eight cells) was off from four measured ones by a factor of 12 (from the logarithms' root mean square), within the bar of 30, being about 12 times too low at 100 °C and 19 times too high at 400. Its activation energy was 54% (0.44 eV) over the slope through those four, which misses the bar of 25%, and the other methods' were 46 to 68% over. The search was widened after the first comparison, in which HSE06 had a factor of 14 and 61%. The four are from one study, by way of a later paper's figure, of films rich in H whose ratio we took to be 1:1:1, and don't lie on one line: deuterium's slope up to 200 °C is 0.89 eV, and H's from 300 °C is 1.29. In crystalline ZnO, where we set no bar as measured slopes disagree, HSE06's diffusivity at 300 °C was about 85 times two measured ones, which traps may lower. Models of films' anneals and transistors' drift that were built on like calculations have missed their tests against measurements.", "cell": {"atoms": "Ga48 Zn24 O96", "side_Å": 12.79, "film's_density_g/cm³": 5.08}, "site": "cell 5, site 164, an O that was chosen at random, apart from its cell's others", "charges": [{"charge": "+1", "start": {"hydrogen_is": "a hydroxyl", "hydrogen": [{"nearest_O_Å": 0.973, "next_O_Å": 2.07, "between_those_O_Å": 2.98, "nearest_O's_metals": "Ga at 1.88 Å (4 O), Ga at 1.93 Å (5 O)", "Bader_charge_e": 0.63}]}, "search": "19 relaxations at neighbouring places, 40 NEBs and 41 saddles", "hops": [{"hop": "the proton moves to another O", "saddles_on_the_way": 2, "H_moves_Å": [1.69], "film's_change": {"furthest_move": "Ga by 1.44 Å", "move_over_0.5_Å": "2 Ga, 2 O and 1 Zn", "bonds_broken": "3 Ga–O and 1 Zn–O", "bonds_made": "5 Ga–O and 2 Zn–O"}, "saddle": {"its_unstable_mode_moves_most": "H", "hydrogen": [{"nearest_O_Å": 1.215, "next_O_Å": 1.28, "between_those_O_Å": 2.48, "nearest_O's_metals": "Ga at 1.96 Å (4 O), Ga at 1.99 Å (4 O), Ga at 2.00 Å (5 O)", "Bader_charge_e": 0.62}], "atoms_within_3.5_Å_of_the_moving_H_xyz": "H 0.00 0.00 0.00; O 0.64 -0.39 0.95; O -0.81 0.57 -0.81; Ga -2.38 0.51 0.56; Ga 0.10 2.26 -1.10; Ga 0.40 1.06 2.25; Ga -0.39 -2.01 1.52; O -1.22 1.66 1.62; O -2.01 -1.10 1.41; Ga 2.46 -1.02 0.45; O 1.86 1.75 -0.91; O 2.08 -1.37 -1.30; Ga -1.05 0.06 -2.76; O 0.45 -3.13 0.24; Zn 2.50 0.26 -2.16; O -1.66 -1.72 -2.34", "imaginary_wavenumber_cm⁻¹": 970}, "end": {"hydrogen_is": "a hydroxyl", "hydrogen": [{"nearest_O_Å": 0.988, "next_O_Å": 1.91, "between_those_O_Å": 2.82, "nearest_O's_metals": "Ga at 1.98 Å (4 O), Ga at 2.04 Å (5 O), Ga at 2.21 Å (5 O)", "Bader_charge_e": 0.62}]}, "end_over_the_start_eV": {"r²SCAN": 0.61, "HSE06": 0.59, "DD-PBE0": 0.59, "HISS": 0.66, "HSE06, relaxed": 0.6}, "barrier_eV": {"r²SCAN": 0.92, "HSE06": 0.95, "DD-PBE0": 1.0, "HISS": 1.13, "HSE06, relaxed": 0.95}, "barrier's_range_across_methods": {"eV": 0.21, "percent_of_their_mean": 22}, "zero-point_change_eV": -0.1, "other_saddles_that_slow_it": [{"over_r²SCAN's_highest_eV": {"r²SCAN": -0.07, "HSE06": -0.09, "DD-PBE0": -0.1, "HISS": -0.16}, "imaginary_wavenumber_cm⁻¹": 80, "zero-point_change_eV": 0.0, "prefactor_THz": {"100 °C": 0.86, "250 °C": 0.89, "400 °C": 0.9}}], "rates": {"100 °C": {"prefactor_THz": 26.0, "log10_of_the_rate_per_second": {"r²SCAN": 0.4, "HSE06": 0.1, "DD-PBE0": -0.4, "HISS": -1.9, "HSE06, relaxed": 0.1}, "range_in_decades": 2.4, "H's_rate_over_D's": 1.8}, "250 °C": {"prefactor_THz": 7.3, "log10_of_the_rate_per_second": {"r²SCAN": 3.6, "HSE06": 3.4, "DD-PBE0": 3.0, "HISS": 1.9, "HSE06, relaxed": 3.3}, "range_in_decades": 1.8, "H's_rate_over_D's": 1.7}, "400 °C": {"prefactor_THz": 3.8, "log10_of_the_rate_per_second": {"r²SCAN": 5.4, "HSE06": 5.2, "DD-PBE0": 4.9, "HISS": 4.0, "HSE06, relaxed": 5.1}, "range_in_decades": 1.4, "H's_rate_over_D's": 1.6}}, "notes": ["Its rates, and H's over D's (in r²SCAN), count the other saddle given too, while the barrier and the prefactor beside them are those of r²SCAN's highest alone. A height over it is from single points at both saddles, as the search left them, with spin tested only at a narrow gap. Relaxed HSE06 takes HSE06's."]}, {"hop": "the proton moves to another O", "saddles_on_the_way": 2, "at_the_highest": "H turns on its O", "H_moves_Å": [3.68], "film's_change": {"furthest_move": "O by 0.60 Å", "move_over_0.5_Å": "1 O"}, "saddle": {"its_unstable_mode_moves_most": "H", "hydrogen": [{"nearest_O_Å": 0.965, "next_O_Å": 2.19, "between_those_O_Å": 3.1, "nearest_O's_metals": "Ga at 1.88 Å (4 O), Ga at 1.94 Å (5 O)", "Bader_charge_e": 0.57}], "atoms_within_3.5_Å_of_the_moving_H_xyz": "H 0.00 0.00 0.00; O 0.78 0.43 0.38; O -2.12 -0.44 -0.27; Zn -1.14 -1.23 1.48; O 0.21 -1.43 -1.75; Ga -1.23 -0.30 -1.91; Ga 1.11 1.81 -0.94; Ga 1.92 -0.82 1.19; O -0.36 1.34 -1.99; O 0.61 -2.11 1.32; O -1.94 2.25 0.66; Zn 0.35 -3.07 -0.62; Ga -3.04 0.81 0.88; O 0.96 3.12 0.35; O -2.17 0.13 2.53; Zn 1.02 2.45 2.14; O 2.89 1.31 -1.32; O 2.53 0.50 2.35", "imaginary_wavenumber_cm⁻¹": 339}, "end": {"hydrogen_is": "a hydroxyl", "hydrogen": [{"nearest_O_Å": 1.028, "next_O_Å": 1.49, "between_those_O_Å": 2.5, "nearest_O's_metals": "Ga at 1.88 Å (4 O), Ga at 1.92 Å (5 O)", "Bader_charge_e": 0.62}]}, "end_over_the_start_eV": {"r²SCAN": 0.72, "HSE06": 0.72, "DD-PBE0": 0.76, "HISS": 0.82, "HSE06, relaxed": 0.72}, "barrier_eV": {"r²SCAN": 1.15, "HSE06": 1.17, "DD-PBE0": 1.2, "HISS": 1.25, "HSE06, relaxed": 1.18}, "barrier's_range_across_methods": {"eV": 0.1, "percent_of_their_mean": 8}, "zero-point_change_eV": -0.01, "rates": {"100 °C": {"prefactor_THz": 13.0, "log10_of_the_rate_per_second": {"r²SCAN": -2.4, "HSE06": -2.7, "DD-PBE0": -3.1, "HISS": -3.8, "HSE06, relaxed": -2.9}, "range_in_decades": 1.4, "H's_rate_over_D's": 1.3}, "250 °C": {"prefactor_THz": 13.0, "log10_of_the_rate_per_second": {"r²SCAN": 2.1, "HSE06": 1.8, "DD-PBE0": 1.6, "HISS": 1.1, "HSE06, relaxed": 1.7}, "range_in_decades": 1.0, "H's_rate_over_D's": 1.3}, "400 °C": {"prefactor_THz": 14.0, "log10_of_the_rate_per_second": {"r²SCAN": 4.6, "HSE06": 4.4, "DD-PBE0": 4.2, "HISS": 3.8, "HSE06, relaxed": 4.3}, "range_in_decades": 0.8, "H's_rate_over_D's": 1.3}}}, {"hop": "the proton moves to another O", "saddles_on_the_way": 1, "H_moves_Å": [1.78], "film's_change": {"furthest_move": "Ga by 1.64 Å", "move_over_0.5_Å": "2 Ga, 2 Zn and 2 O", "bonds_broken": "4 Ga–O and 1 Zn–O", "bonds_made": "2 Ga–O and 3 Zn–O"}, "saddle": {"its_unstable_mode_moves_most": "Ga", "hydrogen": [{"nearest_O_Å": 1.019, "next_O_Å": 1.56, "between_those_O_Å": 2.58, "nearest_O's_metals": "Ga at 1.89 Å (4 O), Zn at 1.97 Å (5 O)", "Bader_charge_e": 0.63}], "moving_O's_metals": "Ga at 1.89 Å (4 O), Zn at 1.99 Å (4 O), Zn at 2.06 Å (4 O)", "atoms_within_3.5_Å_of_the_moving_O_xyz": "O 0.00 0.00 0.00; Ga -0.56 0.49 1.74; Zn 1.37 1.31 -0.61; Zn -1.85 0.13 -0.89; Ga 0.65 -2.73 -0.19; O -1.31 2.14 1.47; O 1.73 2.11 1.23; O -2.29 -1.75 -0.81; O -1.86 -0.74 2.23; O 2.24 -1.19 2.08; O -0.10 -3.09 1.39; O 0.43 0.59 3.31; O -2.35 1.72 -1.82; O 2.45 -2.44 -0.54", "imaginary_wavenumber_cm⁻¹": 90}, "end": {"hydrogen_is": "a hydroxyl", "hydrogen": [{"nearest_O_Å": 1.0, "next_O_Å": 1.61, "between_those_O_Å": 2.6, "nearest_O's_metals": "Ga at 1.87 Å (4 O), Zn at 1.96 Å (5 O)", "Bader_charge_e": 0.63}]}, "end_over_the_start_eV": {"r²SCAN": 0.74, "HSE06": 0.72, "DD-PBE0": 0.77, "HISS": 0.82, "HSE06, relaxed": 0.72}, "barrier_eV": {"r²SCAN": 1.16, "HSE06": 1.16, "DD-PBE0": 1.22, "HISS": 1.3, "HSE06, relaxed": 1.17}, "barrier's_range_across_methods": {"eV": 0.14, "percent_of_their_mean": 12}, "zero-point_change_eV": -0.02, "rates": {"100 °C": {"prefactor_THz": 20.0, "log10_of_the_rate_per_second": {"r²SCAN": -2.4, "HSE06": -2.4, "DD-PBE0": -3.1, "HISS": -4.2, "HSE06, relaxed": -2.4}, "range_in_decades": 1.9, "H's_rate_over_D's": 1.1}, "250 °C": {"prefactor_THz": 18.0, "log10_of_the_rate_per_second": {"r²SCAN": 2.1, "HSE06": 2.1, "DD-PBE0": 1.5, "HISS": 0.7, "HSE06, relaxed": 2.0}, "range_in_decades": 1.3, "H's_rate_over_D's": 1.1}, "400 °C": {"prefactor_THz": 16.0, "log10_of_the_rate_per_second": {"r²SCAN": 4.5, "HSE06": 4.5, "DD-PBE0": 4.1, "HISS": 3.5, "HSE06, relaxed": 4.5}, "range_in_decades": 1.0, "H's_rate_over_D's": 1.1}}}]}, {"charge": "−1", "start": {"hydrogen_is": "H on metal", "hydrogen": [{"nearest_O_Å": 2.389, "its_metals": "Ga at 1.69 Å (4 O), Ga at 1.76 Å (4 O)", "Bader_charge_e": -0.49}]}, "search": "22 relaxations at neighbouring places, 16 NEBs and 15 saddles", "ionising": "It can give electrons to the conduction band, as it becomes a hydroxyl. In r²SCAN the lowest such way found has its top 1.57 eV over the start. That is only an upper bound, and has no rate, since the band lies well over its true edge at this k-point.", "hops": [{"hop": "H moves among the metals", "saddles_on_the_way": 2, "H_moves_Å": [4.21], "film's_change": {"furthest_move": "Ga by 1.21 Å", "move_over_0.5_Å": "1 Ga and 1 O", "bonds_broken": "1 Ga–O", "bonds_made": "1 Ga–O"}, "saddle": {"its_unstable_mode_moves_most": "H", "hydrogen": [{"nearest_O_Å": 2.463, "its_metals": "Zn at 1.60 Å (4 O)", "Bader_charge_e": -0.44}], "atoms_within_3.5_Å_of_the_moving_H_xyz": "H 0.00 0.00 0.00; Zn -0.48 0.21 -1.51; Zn -0.63 1.63 1.63; O 1.29 1.50 1.47; O -1.93 0.11 1.57; O 1.40 1.16 -1.81; Ga 1.98 1.79 -0.20; O -2.49 0.21 -1.23; O -0.67 -1.45 -2.56; Ga -2.08 -1.77 1.31; Ga -3.23 0.74 0.37; O -1.23 3.13 0.49; O -0.69 -2.91 1.72", "imaginary_wavenumber_cm⁻¹": 122}, "end": {"hydrogen_is": "H on metal", "hydrogen": [{"nearest_O_Å": 2.516, "its_metals": "Ga at 1.56 Å (3 O), Zn at 2.12 Å (4 O)", "Bader_charge_e": -0.4}]}, "end_over_the_start_eV": {"r²SCAN": -0.29, "HSE06": -0.26, "DD-PBE0": -0.23, "HISS": -0.2, "HSE06, relaxed": -0.26}, "barrier_eV": {"r²SCAN": 0.74, "HSE06": 0.79, "DD-PBE0": 0.84, "HISS": 0.93, "HSE06, relaxed": 0.79}, "barrier's_range_across_methods": {"eV": 0.19, "percent_of_their_mean": 23}, "zero-point_change_eV": -0.08, "other_saddles_that_slow_it": [{"over_r²SCAN's_highest_eV": {"r²SCAN": -0.07, "HSE06": -0.08, "DD-PBE0": -0.07, "HISS": -0.05}, "imaginary_wavenumber_cm⁻¹": 161, "zero-point_change_eV": -0.08, "prefactor_THz": {"100 °C": 54.0, "250 °C": 34.0, "400 °C": 28.0}}], "rates": {"100 °C": {"prefactor_THz": 80.0, "log10_of_the_rate_per_second": {"r²SCAN": 3.8, "HSE06": 3.2, "DD-PBE0": 2.5, "HISS": 1.3, "HSE06, relaxed": 3.2}, "range_in_decades": 2.6, "H's_rate_over_D's": 1.4}, "250 °C": {"prefactor_THz": 56.0, "log10_of_the_rate_per_second": {"r²SCAN": 6.5, "HSE06": 6.0, "DD-PBE0": 5.5, "HISS": 4.6, "HSE06, relaxed": 6.0}, "range_in_decades": 1.8, "H's_rate_over_D's": 1.3}, "400 °C": {"prefactor_THz": 47.0, "log10_of_the_rate_per_second": {"r²SCAN": 7.9, "HSE06": 7.6, "DD-PBE0": 7.2, "HISS": 6.5, "HSE06, relaxed": 7.6}, "range_in_decades": 1.4, "H's_rate_over_D's": 1.2}}, "notes": ["Its rates, and H's over D's (in r²SCAN), count the other saddle given too, while the barrier and the prefactor beside them are those of r²SCAN's highest alone. A height over it is from single points at both saddles, as the search left them, with spin tested only at a narrow gap. Relaxed HSE06 takes HSE06's."]}, {"hop": "H moves among the metals", "saddles_on_the_way": 1, "H_moves_Å": [3.42], "film's_change": {"furthest_move": "O by 1.01 Å", "move_over_0.5_Å": "2 O and 1 Zn", "bonds_broken": "1 Zn–O", "bonds_made": "2 Zn–O"}, "saddle": {"its_unstable_mode_moves_most": "H", "hydrogen": [{"nearest_O_Å": 2.296, "its_metals": "Ga at 1.81 Å (4 O), Ga at 1.92 Å (4 O)", "Bader_charge_e": -0.47}], "atoms_within_3.5_Å_of_the_moving_H_xyz": "H 0.00 0.00 0.00; Ga 1.31 0.06 1.24; Ga -1.29 1.30 0.59; O 0.45 1.83 1.30; O 0.27 -1.27 2.07; O -2.38 0.17 -0.64; Zn -1.20 -1.22 -1.99; O 0.06 0.08 -2.68; Ga 1.58 -0.81 -2.12; O 2.34 0.69 -1.35; O 2.92 -0.78 0.60; O 0.57 -2.38 -1.94; O -2.19 1.00 2.31; Zn -1.06 -0.52 3.22; Zn 1.71 2.51 -1.61", "imaginary_wavenumber_cm⁻¹": 147}, "end": {"hydrogen_is": "H on metal", "hydrogen": [{"nearest_O_Å": 2.405, "its_metals": "Ga at 1.65 Å (4 O), Zn at 1.83 Å (4 O)", "Bader_charge_e": -0.45}]}, "end_over_the_start_eV": {"r²SCAN": 0.56, "HSE06": 0.64, "DD-PBE0": 0.7, "HISS": 0.82, "HSE06, relaxed": 0.64}, "barrier_eV": {"r²SCAN": 0.91, "HSE06": 0.98, "DD-PBE0": 1.04, "HISS": 1.16, "HSE06, relaxed": 0.99}, "barrier's_range_across_methods": {"eV": 0.24, "percent_of_their_mean": 24}, "zero-point_change_eV": -0.09, "rates": {"100 °C": {"prefactor_THz": 57.0, "log10_of_the_rate_per_second": {"r²SCAN": 1.4, "HSE06": 0.5, "DD-PBE0": -0.3, "HISS": -1.8, "HSE06, relaxed": 0.5}, "range_in_decades": 3.2, "H's_rate_over_D's": 1.5}, "250 °C": {"prefactor_THz": 33.0, "log10_of_the_rate_per_second": {"r²SCAN": 4.7, "HSE06": 4.1, "DD-PBE0": 3.5, "HISS": 2.4, "HSE06, relaxed": 4.0}, "range_in_decades": 2.3, "H's_rate_over_D's": 1.3}, "400 °C": {"prefactor_THz": 26.0, "log10_of_the_rate_per_second": {"r²SCAN": 6.6, "HSE06": 6.1, "DD-PBE0": 5.6, "HISS": 4.8, "HSE06, relaxed": 6.0}, "range_in_decades": 1.8, "H's_rate_over_D's": 1.2}}}]}], "note_on_the_runs": "A run of rough relaxations has up to four, with the time of all and the steps of the longest.", "run_times": ["rough r²SCAN relaxations of a search, in our DFT code, 11 runs (169 atoms): 170 to 2,864 s each on 4 vCPUs (AMD EPYC, Intel Xeon).", "rough r²SCAN bands, with their saddles and descents, in our DFT code, 56 runs (169 atoms): 272 to 5,517 s each on 4 vCPUs (AMD EPYC, Intel Xeon).", "r²SCAN saddle search and single point, in our DFT code, 6 runs (169 atoms): 228 to 789 s each on 8 vCPUs (AMD EPYC, Intel Xeon).", "single points in HSE06, DD-PBE0, HISS, with the search for lower states, in our DFT code, 10 runs (169 atoms): 38 to 42 s each on one H100.", "HSE06 saddle search and single point, in our DFT code, 5 runs (169 atoms): 24 to 35 s each on one H100.", "r²SCAN relaxation and single point, in our DFT code, 5 runs (169 atoms): 144 to 598 s each on 8 vCPUs (AMD EPYC, Intel Xeon).", "HSE06 relaxation and single point, in our DFT code, 5 runs (169 atoms): 21 to 24 s each on one H100.", "the whole cell's rough r²SCAN force constants, by finite differences, in our DFT code, 9 runs (169 atoms): 177 to 212 s each on one H100.", "single points in r²SCAN, HSE06, DD-PBE0, HISS, with the search for lower states, in our DFT code, 4 runs (169 atoms): 38 to 67 s each on one H100."]}